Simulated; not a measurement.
{"formula": "BiInS3", "space_group": "Pnma", "property": "point defect", "of": {"defect": "F on S's site", "site": ["S", "4c", 0.4965, 0.25, 0.1153]}, "method": {"name": "r²SCAN+rVV10 supercell at one k-point, searched from several starting structures in PBEsol, corrected for its size, and set against HSE06's band edges", "program": "VASP 6.6.1, with our DFT code for the band edges and the permittivity, and pydefect 0.10.1 for the correction", "known_error": "Twenty donors' levels were 0.15 eV from measured ones on average, but the seven deeper than 0.1 eV were 0.4 off and the worst 1.4; formation energies were 0.5 eV off for Schottky and Frenkel pairs, nearly all in halides, and a like calculation of neutral oxygen vacancies was 0.8 eV off."}, "notes": ["Only the nearest neighbours are listed, so longer bonds may be left out.", "The remaining notes are on the crystal's structure and ground state.", "Without spin–orbit coupling, the gap in r²SCAN+rVV10 of a compound of Pb, Bi or Po can be far wider than the real one, as it is in PbTe and Bi₂Te₃.", "With spin–orbit coupling a gap in r²SCAN+rVV10 is usually too narrow, so it needn't be nearer the real one than the gap without."], "caution": "Some of these results are doubtful; see the notes after them.", "structure": {"cell": {"a": 9.333, "b": 3.903, "c": 13.11}, "sites": [["Bi", "4c", 0.0166, 0.25, 0.155], ["In", "4c", 0.1571, 0.25, 0.5428], ["S", "4c", 0.1605, 0.25, 0.9776], ["S", "4c", 0.3053, 0.25, 0.7095], ["S", "4c", 0.4965, 0.25, 0.1153]], "relaxed_in": "r²SCAN+rVV10", "starting_structure": "a calculated one from the Alexandria database"}, "values": {"host_band_gap_eV": 2.17, "stable_charges": [1, 0], "transition_levels": [{"charges": "+1/0", "above_valence_band_eV": 2.17, "below_conduction_band_eV": 0.01, "kind": "shallow donor"}], "formation_energy_with_fermi_level_at_valence_band_top_eV": {"+1": -1.25, "0": 0.92}, "formation_energy_with_fermi_level_in_mid_gap_eV": -0.16, "growth_for_these_energies": {"favours_the_defect": "most", "chemical_potentials_from_elements_at_0_K_eV": {"F": -3.56, "S": -0.79}, "in_equilibrium_with": ["elemental Bi", "solid BiF₃ from the Materials Project", "solid Bi₃In₄S₁₀ from the Materials Project"]}}, "ground_state": {"method": "r²SCAN+rVV10", "program": "our DFT code", "energy_above_hull_meV_per_atom": 0, "magnetic_order": "none"}, "notes_on_the_results": {"notes": ["Charges from +1 to −1 were calculated, in a supercell of 60 atoms whose images lie 10.1 Å apart. There, at one mean-value k-point, away from Γ, VASP relaxed ten defect structures with PBEsol, and then, with r²SCAN+rVV10, the best at each charge that the defect held. A relaxation stops, often at its first step in the second functional, once it is predicted to gain under 4 meV more in the first or 8 meV in the second, and that gain is counted. One that runs out of steps may have up to 50 meV left. The size correction (after Kumagai and Oba) uses a static permittivity of 18 to 35 by axis. Of three sites it is on the one that is lowest at a charge of +1, by 0.17 and 0.47 eV in PBEsol. Its other charges were started only there, and on another site its levels may differ.", "Aligned by the mean electrostatic potential, HSE06's valence-band top lies 0.31 eV below r²SCAN+rVV10's, and its conduction-band bottom 0.15 eV above r²SCAN+rVV10's, whose gap is 1.72 eV with the supercell's settings. These values leave out spin–orbit coupling, which narrows the ground state's gap by 0.32 eV. Unless it is said below, a deep level stays put while those edges move, so its depth changes by that edge's shift.", "The level (+1/0) is shallow: no deeper state of its electron was found by a search that began in PBEsol, and a hydrogen-like model with a calculated band mass of 0.39 free-electron masses binds it by under 0.01 eV.", "At a charge of +1, it has 3 In at 2.29 to 2.44 Å, where S had 3 In at 2.56 to 2.60 Å and 1 Bi at 3.02 Å (of which 1 Bi is now 3.64 Å away), and lies 0.5 Å off the site.", "At a charge of −1 the extra electrons spread widely from each of the search's usual starting structures that settled in PBEsol, whose conduction band lies too low. So four distorted starting structures were relaxed again at a k-point where that band lies 0.24 eV higher. None gave a settled structure with those electrons localised in the gap. A DX centre isn't ruled out.", "F₂ is taken as no richer than at 1000 K and 1 bar, and all else is at 0 K. With the Fermi level less than 1.25 eV above the valence-band top its energy is below zero, so it would form until it had pushed the Fermi level back.", "The remaining notes are on the crystal's structure and ground state.", "Learned potentials relaxed some other structures of this formula and put them higher, and DFT didn't calculate them, so one may still be lower."]}, "run_times": {"this_property": ["Our DFT code, r²SCAN single point, 2 runs (20 atoms): 10 s (20 k-points) and 20 s (84 k-points) on 4 vCPUs (AMD EPYC).", "Our DFT code, r²SCAN single point with band energies, 2 runs (20 atoms, 20 k-points): 10 s (bands at 32 k-points) and 13 s (bands at 67 k-points) on 16 vCPUs (AMD EPYC).", "Our DFT code, r²SCAN single point with band energies, 3 runs (20 atoms): from 15 s (20 k-points, bands at 10 k-points) to 16 s (20 k-points, bands at 17 k-points) on 4 vCPUs (AMD EPYC), summing to 46 s.", "Our DFT code, HSE06 single point with band energies (20 atoms, 24 k-points, bands at 3 k-points): 90 s on 32 vCPUs (AMD EPYC).", "Our DFT code, r²SCAN DFPT Γ-point phonons, permittivity and Born charges with their ground state (20 atoms, 36 k-points, further k-points of its own for the field's response): 70 s on 16 vCPUs (AMD EPYC).", "pydefect, finite-size charge corrections, 12 runs: 2 to 4 s each on 4 vCPUs (AMD EPYC), summing to 31 s.", "Its runs, timed or not, include those on the perfect crystal, and any on an element, but not those behind its hull of competing phases."]}}